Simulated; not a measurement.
{"formula": "Zr3Rh4", "space_group": "R-3", "property": "electron–phonon coupling and superconductivity", "method": {"name": "Harmonic phonons and their coupling to the electrons by linear response in r²SCAN, without spin–orbit coupling, and then the isotropic Eliashberg equations, with an assumed μ* of 0.13, the conventional value (arXiv:cond-mat/9604124), which we take at the phonons' root mean square energy", "program": "dft", "known_error": "In our tests on 39 superconductors it gave 0.3 to 5.5 times the measured transition temperature, and typically 1.3 times, on 20 its λ was typically 1.5 times the value inferred from experiment, and a few metals that hardly superconduct, or don't, got transitions of up to 12 K."}, "notes": ["The mesh of phonons stands for a supercell 12 Å wide. The electrons' smearing of 0.4 eV, with which the phonons were calculated, can hide a weak charge-density wave. For the sums over the Fermi surface, the phonons and their coupling were interpolated onto a much denser mesh.", "Our own script gets the gap at 0 K, which is Δ and not 2Δ, from the isotropic transition by Mitrović's fit, the coherence length from that gap, and the penetration depth from λ and the plasma energy, as means over directions for a crystal without defects."], "values": {"electron_phonon_coupling_lambda": 0.84, "lambda_by_the_element_that_moves": {"Zr": 0.31, "Rh": 0.53}, "three_lowest_branches_share_of_lambda_percent": 47, "most_strongly_coupled_share_of_the_zone_that_gives_half_of_lambda_percent": 34, "superconducting_temperature_K": 3.1, "superconducting_temperature_at_other_mu_star_K": {"0.10": 4.0, "0.16": 2.3}, "superconducting_temperature_anisotropic_K": 3.4, "superconducting_temperature_by_mcmillans_formula_K": 3.5, "superconducting_temperature_by_allen_and_dynes_formula_K": 3.7, "superconducting_gap_meV": 0.49, "gap_spread_percent": 48, "london_penetration_depth_nm": 100, "coherence_length_nm": 61, "sommerfeld_coefficient_with_phonon_enhancement_mJ_per_K2_per_mol_of_formula_units": 19, "states_of_both_spins_at_fermi_level_per_eV_per_atom": 0.63, "plasma_energy_eV": 2.6, "root_mean_square_fermi_speed_1e6_m_per_s": 0.26, "coupling_weighted_logarithmic_mean_phonon_energy_meV": 7.2, "coupling_weighted_root_mean_square_phonon_energy_meV": 12, "lambda_times_mean_square_phonon_energy_meV2": 120, "phonon_energy_below_which_half_of_lambda_lies_meV": 8.5, "highest_phonon_energy_meV": 28}, "structure": {"cell": {"a": 12.176, "c": 5.569}, "sites": [["Zr", "18f", 0.038, 0.2153, 0.2273], ["Rh", "3a", 0, 0, 0], ["Rh", "3b", 0, 0, 0.5], ["Rh", "18f", 0.0432, 0.2522, 0.716]], "relaxed_in": "r²SCAN", "starting_structure": "a calculated one from the Materials Cloud three-dimensional crystals database, as copied in the data set Massive Atomic Diversity"}, "ground_state": {"method": "r²SCAN", "program": "dft", "energy_above_hull_meV_per_atom": 0, "magnetic_order": "none"}, "notes_on_the_results": {"notes": ["The anisotropic transition temperature is from equations that let the gap vary over the Fermi surface, and follow the density of states away from the Fermi level. At a quarter of that temperature, the middle 90% of the states at the Fermi level have gaps of 0.41 to 0.67 meV, a spread of 48% of their mean.", "With an eighth of the points on the mesh for the Fermi surface, λ comes out within 1%, and the transition within 0.1 K. The full mesh's density of states is within 3% of the converged one. The phonons' own mesh wasn't refined. The phonons were calculated directly at none of the wavevectors that would double the primitive cell, so an instability there could be missed."]}, "run_times": {"this_property": ["r²SCAN single point (14 atoms, 54 k-points): 11 s on 4 vCPUs (AMD EPYC).", "r²SCAN single point (14 atoms, 490 k-points): 16 s on 16 vCPUs (AMD EPYC).", "r²SCAN relaxation (14 atoms, 175 k-points, 3 steps): 10 s on 16 vCPUs (AMD EPYC).", "r²SCAN DFPT electron–phonon coupling with its ground state, Boltzmann resistivity and Eliashberg equations (14 atoms, 135 k-points, 5-point q-mesh, 2,560-point fine k- and q-mesh): 2.4 h on 60 vCPUs (Intel Xeon).", "Together these used 145 vCPU-hours."]}}